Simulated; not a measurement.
{"formula": "CaAgZnGa2", "space_group": "I-4m2", "property": "orbital make-up of the electronic states", "method": {"name": "r²SCAN, with Löwdin's projections of the states", "program": "our DFT code", "known_error": "In our tests on 61 crystals, our DFT code and VASP agreed within 0.05 eV on a centre and 1 point on a share nine times in ten, but another choice of orbitals often changes a share by 10 to 60% of itself, and typically moves a centre by 0.1 eV, or by 0.3 for an early metal's d and 0.7 for a metal's p."}, "notes": ["Our DFT code projects the states on free atoms' orbitals, made orthogonal by Löwdin's method, and our own script averages over energy, so counts and shares are approximate.", "A shell's centre is the mean energy of the middle 80% of its filled states, over all its element's atoms, and its marks are the means around their 10% and 90% points. Its count includes its share of the bonds, so a formally empty shell has one too.", "In our tests against measurement (in arXiv:1505.05245 and arXiv:2007.11150), r²SCAN put the d states of Zn and Cd 1.6 to 3.2 eV too high.", "Energies are from the Fermi level, and states are counted down to −12 eV, or −17 for Zn 3d, Ga 4s and Ga 4p. A shell may have gaps between its marks, so its centre is a mean and needn't be a level. Weight in a distant band can pull a mark far out, and the centre too.", "Densities of states are of both spins, and are converged to about 5%, except beside narrow peaks and in dips. Those at the Fermi level are averaged over about 0.1 eV, so beside a steep edge they take in its tail.", "The rest of the states lies in shells that aren't named, such as most elements' outer s, or in no orbital, as between the atoms. Most metals' empty p shells aren't projected on, so their neighbours' counts and shares take in part of that weight.", "The empty d shell of Ca is projected on for the shares, and not for the counts.", "The d shell of Ca is wide enough to take in part of the neighbours' states, so its weight at the Fermi level can be too high."], "values": {"filled_shells": {"Ag 4d": {"electrons_per_atom": 9.7, "centre_eV": -5.29, "lower_mark_eV": -6.1, "upper_mark_eV": -4.2}, "Zn 3d": {"electrons_per_atom": 10.0, "centre_eV": -7.42, "lower_mark_eV": -7.8, "upper_mark_eV": -7.0}, "Ga 4s": {"electrons_per_atom": 1.4, "centre_eV": -6.53, "lower_mark_eV": -8.8, "upper_mark_eV": -1.8}, "Ga 4p": {"electrons_per_atom": 3.0, "centre_eV": -2.53, "lower_mark_eV": -6.5, "upper_mark_eV": -0.4}}, "states_at_the_fermi_level_per_eV_per_atom": 0.4, "mean_states_per_eV_per_atom_in_ranges_from_the_fermi_level": {"−1.5 to 0 eV": 0.42, "−0.3 to 0 eV": 0.42, "0 to 0.3 eV": 0.39, "0 to 1.5 eV": 0.29}, "shares_at_the_fermi_level_percent": {"Ga 4p": 58, "Ca 3d": 21, "Ga 4s": 5, "Ag 4d": 4, "Zn 3d": 1, "the rest": 11}, "states_at_the_fermi_level_per_eV_per_atom_of_its_element": {"Ca 3d": 0.41, "Ag 4d": 0.083, "Zn 3d": 0.015, "Ga 4s": 0.049, "Ga 4p": 0.57}}, "structure": {"cell": {"a": 4.286, "c": 10.719}, "sites": [["Ca", "2a", 0, 0, 0], ["Ag", "2c", 0, 0.5, 0.25], ["Zn", "2d", 0, 0.5, 0.75], ["Ga", "4e", 0, 0, 0.3845]], "relaxed_in": "r²SCAN", "starting_structure": "a calculated one from the Alexandria database"}, "ground_state": {"method": "r²SCAN", "program": "our DFT code", "energy_above_hull_meV_per_atom": 36, "magnetic_order": "none"}, "notes_on_the_results": {"notes": ["Within 1.5 eV of the Fermi level the density of states, per eV and atom and averaged over about 0.1 eV, is highest (0.52) at −0.60 eV. It stays above half of that from −2.53 to +1.18 eV, which reaches beyond those 1.5 eV. Within 1.5 eV of the Fermi level it is lowest (0.19) at the upper end of that range."]}, "run_times": {"this_property": ["Our DFT code, r²SCAN single point with density of states, 2 runs (5 atoms, 9×9×9 k-mesh, 17×17×17 k-mesh for the density of states): 46 to 56 s each on 4 vCPUs (AMD EPYC).", "Of these, the runs added for the analysis of the shells (methods run: r²SCAN) used 3.7 vCPU-minutes.", "Of these, the runs added for the analysis of the Fermi level (methods run: r²SCAN) used 3.1 vCPU-minutes.", "A calculation may also rest on runs that weren't added for it."]}}